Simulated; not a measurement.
{"series": "Si2H6* → SiH3SiH2* + H* on Ru(0001)", "what_changes": "the layer that covers the face", "about": "These values are gathered from the members' own records, and the series may have further members that aren't given here. A pair of members is compared in the methods that have both. The methods disagree on it if two put it in opposite orders, each by more than any stated margin, and it's otherwise too close to tell if one is within that margin. Signs are counted likewise. A percentage is null where the mean size is within the margin. Agreement between methods doesn't show that they're right.", "quantities": [{"quantity": "the top above the free molecule, in eV", "methods_and_checks": ["Plane-wave PAW DFT. rev-vdW-DF2 made the structures and vibrations, from starts that learned potentials proposed, and r²SCAN+rVV10, optB88-vdW and RPBE are single points on those structures. optB88-vdW is close kin to rev-vdW-DF2, so their agreement shows little. RPBE has no dispersion, so it binds large fragments too weakly, to the slab and to each other. A star marks what is adsorbed. Energies are electronic, with no zero-point energy unless they say so. PET-MAD ran with D3 dispersion. A covered cell keeps its whole layer, and no barrier to getting through that is counted. Against 15 barriers of small molecules on Ru, Rh, Ir and NiAl, derived from measurements (three are those of functionals that match molecular beams, one of them RPBE), the mean absolute error was 0.41 eV (46% of the mean size) in rev-vdW-DF2, 0.50 (55%) in r²SCAN+rVV10, 0.35 (39%) in optB88-vdW and 0.16 (18%) in RPBE. On average rev-vdW-DF2 put the 7 from the gas 0.56 eV (77%) too low, the 5 splittings on the surface 0.29 eV (31%) too low and the 3 recombinations 0.28 eV (22%) too high. In rev-vdW-DF2, 29 differences between them of over 0.2 eV (0.87 on average) were 58% off, and 86% had the right sign. So rev-vdW-DF2 missed our pass mark (0.2 eV and 25%, with differences under 50% off and 85% right in sign). RPBE met it. Trends between faces are barely tested. No measured case had a halogen, a precursor or a large ligand, or was on Mo or a silicide. That check is of clean faces. Among spectators only two values were checked, water's binding among O on Ru and CO's barrier to burning among O on Rh (with 0.44 of a layer, against the measured 0.5), and the mean absolute error was 0.18 eV (20% of the mean size) in rev-vdW-DF2, 0.33 (37%) in r²SCAN+rVV10, 0.18 (21%) in optB88-vdW and 0.27 (30%) in RPBE. These are too few for a pass."], "members": [{"member": "hfac*, 2 in the cell, or 1.3 a nm² (hfac is hexafluoroacetylacetonate, C5HO2F6)", "note": "In DFT a rough band between a minimum of the reactants and one of the products showed no saddle above both, so the top is the highest minimum on it. Its own record lists doubts.", "r²SCAN+rVV10": -6.0, "optB88-vdW": -4.82, "RPBE": -3.81}, {"member": "acac*, 3 in the cell, or 1.9 a nm² (acac is acetylacetonate, C5H7O2)", "note": "Its own record lists doubts.", "rev-vdW-DF2": -4.63, "r²SCAN+rVV10": -5.36, "optB88-vdW": -4.3, "RPBE": -3.13}, {"member": "acac*, 4 in the cell, or 2.5 a nm² (acac is acetylacetonate, C5H7O2)", "note": "Its own record lists doubts.", "rev-vdW-DF2": -4.2, "r²SCAN+rVV10": -4.98, "optB88-vdW": -3.98, "RPBE": -2.8}, {"member": "Me-amd*, 5 in the cell, or 3.1 a nm² (Me-amd is N,N'-dimethylacetamidinate, C4H9N2)", "note": "On the lowest proposed path DFT found no saddle, and its start relaxed straight to the products. Its own record lists doubts.", "r²SCAN+rVV10": -4.28, "optB88-vdW": -3.15, "RPBE": -1.34}, {"member": "Cl*, 6 in the cell, or 5.9 a nm²", "note": "Its own record lists doubts.", "rev-vdW-DF2": -2.73, "r²SCAN+rVV10": -3.1, "optB88-vdW": -2.5, "RPBE": -1.19}, {"member": "O*, 6 in the cell, or 5.9 a nm²", "note": "Its own record lists doubts.", "rev-vdW-DF2": -3.93, "r²SCAN+rVV10": -4.56, "optB88-vdW": -3.44, "RPBE": -2.47}, {"member": "F*, 12 in the cell, or 11.8 a nm²", "note": "The Si–H distance is already 2.02 Å in the minimum before this saddle, which is past what counts as a bond. Its own record lists doubts.", "r²SCAN+rVV10": -0.96, "optB88-vdW": -0.55, "RPBE": 0.65}, {"member": "O*, 12 in the cell, or 11.8 a nm²", "note": "Its own record lists doubts.", "rev-vdW-DF2": -0.48, "r²SCAN+rVV10": -0.72, "optB88-vdW": -0.47, "RPBE": 0.6}, {"member": "Si*, 12 in the cell, or 11.8 a nm²", "note": "Its own record lists doubts. ", "rev-vdW-DF2": -0.19, "r²SCAN+rVV10": -0.29, "optB88-vdW": -0.19, "RPBE": 0.49}]}]}